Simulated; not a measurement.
{"formula": "Ta2CN", "space_group": "P4/mmm", "property": "lattice thermal conductivity", "of": {"temperature_K": 300}, "method": {"name": "harmonic phonons by finite displacements in r²SCAN", "program": "Our DFT code for the forces and phonopy 4.13 for the interpolation, with our own scripts for the force constants and sums", "known_error": "In our tests of r²SCAN, 11 of 136 crystals with a measured structure had an imaginary mode, and in 7 crystals whose lowest mode was at 20i to 73i cm⁻¹, VASP's lay within 9 cm⁻¹ of it."}, "notes": ["The electrons are smeared by 0.15 eV, which weakens any anomaly that comes from the Fermi surface.", "In a metal an imaginary mode can depend on the functional: in our test on a compound without moments, one of about 70i cm⁻¹ in r²SCAN was a real 75 in PBEsol.", "The k-points can move a metal's low modes far: in our tests a denser mesh raised one by half in one metal, and made a large imaginary one real in another.", "Wavevectors q are in the reciprocal axes of the conventional cell.", "The values leave out spin–orbit coupling."], "caution": "Some of these results are doubtful; see the notes after them.", "structure": {"cell": {"a": 3.129, "c": 4.434}, "sites": [["Ta", "1a", 0, 0, 0], ["Ta", "1d", 0.5, 0.5, 0.5], ["C", "1b", 0, 0, 0.5], ["N", "1c", 0.5, 0.5, 0]], "relaxed_in": "r²SCAN", "starting_structure": "an ordered model of a disordered alloy, made by putting other elements into a structure from the Materials Project or the Crystallography Open Database and relaxing it with the learned potential PET-OMat"}, "values": {"conductivity_W_per_m_K": null}, "ground_state": {"method": "r²SCAN", "program": "our DFT code", "energy_above_hull_meV_per_atom": 178, "magnetic_order": "none"}, "notes_on_the_results": {"notes": ["No conductivity was calculated, since the Boltzmann equation needs every phonon to be real.", "The imaginary modes weren't calculated again with more k-points, although too few can make one where the bands are steep.", "There are imaginary modes at 3 of the 10 wavevectors that were calculated. The lowest calculated mode is 78i cm⁻¹ at q = (1/2, 1/4, 1/4). It has 95% of its kinetic energy on Ta, and moves the atoms mostly perpendicular to c. Ta moves furthest. So the crystal, as calculated, would distort at 0 K, unless zero-point motion prevents it. Heat can make such a structure stable, which harmonic phonons can't show.", "The remaining notes are on the crystal's structure and ground state.", "Another structure of this formula, one from the Materials Project in space group I4_1/amd, lies 20 meV per atom below the crystal."]}, "run_times": {"this_property": ["Our DFT code, r²SCAN single point (4 atoms, 4,000 k-points): 9 s on 4 vCPUs (AMD EPYC).", "Our DFT code, r²SCAN single point, 29 runs: from 11 s (4 atoms, 4,000 k-points) to 75 s (16 atoms, 1,000 k-points) on 16 vCPUs, summing to 16 min.", "phonopy, phonon spectrum and thermal properties from given force constants (4 atoms): 2 s on 4 vCPUs (AMD EPYC).", "phonopy, phonon density of states from given force constants (4 atoms): 2 s on 4 vCPUs (AMD EPYC).", "Together these used 4.4 vCPU-hours."]}}